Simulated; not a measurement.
{"material": "amorphous SiO₂/largely crystalline HfO₂ with an oxide layer of C, at 3.6×10¹⁴ cations/cm²", "family": "thinner and thicker dipole layers between amorphous silica and largely crystalline hafnia", "design": {"dopant": "C", "codopant": null, "share": 50, "cations": 4}, "added_cations_1e14_per_cm2": {"C": 3.63}, "method": "Learned potentials made this structure. NEP89 quenched the two films, and PET-MAD relaxed them, and then, with every mass set to 25 u, melted the middle of the stack at 5000 K, held it at 3200 K for 4.5 ps, cooled it to 1400 K in 9 ps and then to 100 K, and relaxed it. r²SCAN at 500 eV (PAW, Γ point, dipole correction) then relaxed it for up to 12 steps, towards 0.12 eV/Å. Atoms tagged 0 stayed where the potentials put them, and those tagged 2 moved as one body. The undoped stacks' and crystalline oxides' values were calculated beforehand in the DFT code, with the same PAW files. A threshold shift is the vacuum step of a blank, which is the same stack with a layer of HfO₂, less this stack's. In trials with C alone, at eight cations a cell, no chain of bonds joined the silica to the hafnia in 12 of 16 cells. The shift of such a cell is that of two separate faces with the oxide between them, and not of a bonded gate stack. About half of the carbon was free CO₂. The blank's layer has as many cations as this one. What HSE06 adds to the blank is taken from a blank with eight. No cell was tested for whether bonds still join the silica to the hafnia.", "check_against_measurements": "At this dose the method failed its check. With La, Al and Y, mean shifts from the blank were 0.165 V off, where predicting no shift gives 0.166, though the three came out in the measured order. From the stack with no layer, which wasn't the check's zero, they were 0.05 V off. The measured values were interpolated or scaled from other doses, and the other elements and quantities are unchecked at this one. No measured shift was compared for C.", "limits": "There is no silicon channel, gate metal or fixed charge, and the layer was put at the interface by hand. The potentials have no explicit long-range electrostatics. PET-MAD's energies favour large dipoles more than r²SCAN's do, so it probably exaggerates differences between layers. The slab's free faces can set its gap. The melt's height is fixed by an assumed volume for each oxide, which the added thickness mostly repeats.", "note": "This is one small glass. Its step scatters from glass to glass by 0.6 to 1.2 V, depending on the layer, so only the mean of many is a prediction. A state's shares are as the DFT code divides it among the atoms, and another division would give other shares.", "zero_of_the_shifts": "The blank only adds HfO₂ to HfO₂, which should shift nothing, yet its vacuum step lies 0.21 ± 0.05 V from that of the stack with no layer, for an unknown cause. So the zero of these shifts is unsure by about that much, and those from the blank were mostly more negative than the measured ones.", "left_out_of_the_mean_because": "the gap was under 0.2 eV", "r2SCAN": {"vacuum_step_hafnia_less_silica_eV": -1.615, "slab_gap_eV": 0.013, "highest_filled_state_shares": {"O": 0.97, "Si": 0.03, "Hf": 0.0, "C": 0.0}, "lowest_empty_state_shares": {"O": 0.95, "Si": 0.0, "Hf": 0.03, "C": 0.01}, "threshold_shift_V": 0.808, "largest_force_left_eV_per_angstrom": 1.57, "dopants": {"C": {"effective_coordination_number": 1.98, "oxygen_bond_angstrom": 1.186, "share_of_its_oxygens_on_Si": 0.0, "share_of_its_oxygens_on_Hf": 0.5}}, "Si_O_Si_bridges": 47, "oxygens_on_one_Si": 2, "O_O_bonds": 0}, "structure_from_the_learned_potentials": {"cell_angstrom": [10.5, 10.5, 28.0], "elements": "O Si Si O O Si Si O O Si O O Si O O O O O Si O O O O O O O O O Si O O Si O O O Si Si O O O Si O O O Si O O Si O O Si Si Si O Si O O O O Si O O Si Si Si O Si Si O O O O Hf Hf O Hf Hf O O O Hf Hf O O O O O O O O O O Hf O O O Hf Hf Hf O O O O O O Hf O Hf O O O O O O O O O Hf Hf Hf O O O Hf O O O Hf O O Hf Hf Hf O O Hf O O Hf O O Hf O Hf O O O O C O C O C O C O", "tags": "100010111110100100110000101010101110111100001000010111000110101000100110121112112212122212122221121221112221121211222221211111121211212222111122111111111111", "positions_angstrom": [[10.174, 0.065, 9.816], [2.773, 7.508, 5.905], [5.548, 6.995, 6.709], [3.584, 1.217, 7.65], [2.559, 1.409, 9.969], [3.217, 6.475, 8.415], [10.321, 5.036, 10.434], [2.819, 2.9, 12.072], [4.46, 10.13, 9.852], [4.632, 9.903, 11.478], [8.168, 2.454, 9.226], [2.497, 7.604, 7.504], [2.366, 1.386, 11.588], [8.548, 8.969, 5.747], [0.393, 4.509, 6.483], [10.174, 9.008, 11.903], [6.854, 7.806, 7.221], [10.115, 5.268, 8.846], [3.956, 1.05, 9.207], [4.426, 8.276, 11.794], [9.142, 8.653, 8.317], [6.147, 5.694, 5.947], [2.276, 0.732, 5.517], [8.913, 0.657, 7.284], [1.338, 4.519, 10.722], [10.33, 0.14, 5.139], [0.828, 1.004, 11.936], [8.212, 4.478, 7.191], [10.055, 0.062, 11.467], [4.796, 1.503, 5.367], [9.159, 4.048, 11.01], [2.027, 4.667, 6.437], [3.1, 6.867, 9.943], [8.711, 0.501, 12.25], [5.131, 2.097, 9.608], [0.05, 9.358, 8.737], [5.303, 3.688, 9.38], [3.411, 0.267, 12.157], [6.039, 10.434, 12.098], [1.876, 7.699, 12.048], [6.69, 4.342, 6.648], [7.545, 0.778, 5.023], [4.416, 7.71, 5.752], [2.776, 3.269, 6.027], [7.2, 0.967, 12.683], [5.593, 3.934, 7.79], [2.401, 5.958, 5.469], [9.656, 5.201, 7.299], [9.346, 6.672, 6.688], [7.178, 2.404, 11.875], [8.824, 0.057, 5.752], [2.869, 4.308, 11.247], [0.507, 7.844, 11.196], [0.851, 8.288, 9.659], [1.202, 10.078, 5.845], [2.55, 5.073, 7.925], [4.798, 6.534, 8.069], [10.169, 6.462, 11.179], [3.926, 4.278, 9.997], [6.364, 1.635, 5.78], [6.581, 4.25, 10.211], [6.475, 1.238, 7.363], [7.8, 3.234, 10.618], [3.366, 1.736, 6.134], [7.773, 1.135, 8.346], [0.888, 9.844, 7.435], [3.283, 7.133, 11.516], [8.456, 7.984, 7.013], [6.737, 3.186, 5.535], [3.424, 5.603, 12.131], [7.427, 0.007, 9.433], [1.851, 8.677, 5.251], [3.04, 0.744, 16.852], [4.577, 2.184, 22.551], [4.748, 7.324, 17.736], [4.53, 3.218, 18.55], [9.836, 5.876, 17.681], [2.826, 1.036, 22.975], [0.191, 1.65, 14.762], [2.84, 7.587, 19.34], [2.824, 10.102, 21.447], [6.329, 10.1, 21.446], [2.418, 9.273, 17.194], [4.577, 3.437, 20.969], [1.277, 6.591, 17.465], [6.329, 8.727, 22.916], [9.827, 8.726, 22.927], [8.088, 8.689, 20.964], [9.747, 2.401, 18.689], [2.824, 6.288, 22.976], [0.927, 1.102, 17.27], [4.577, 0.712, 21.16], [9.824, 4.846, 21.452], [8.076, 5.965, 21.156], [6.328, 1.035, 22.974], [4.645, 2.156, 16.653], [1.232, 8.626, 18.665], [4.576, 7.435, 22.548], [3.078, 6.094, 18.043], [1.068, 8.689, 20.964], [8.079, 3.439, 20.967], [2.66, 10.209, 19.406], [6.282, 9.652, 19.383], [6.305, 4.79, 19.281], [1.076, 0.716, 21.158], [2.823, 4.848, 21.454], [4.575, 5.962, 21.161], [8.171, 9.152, 18.646], [6.205, 5.986, 15.269], [6.328, 3.477, 22.922], [7.767, 10.266, 17.107], [8.079, 0.716, 21.156], [4.857, 10.277, 17.197], [6.329, 2.245, 18.655], [1.075, 3.437, 20.972], [2.822, 8.728, 22.916], [6.326, 6.287, 22.974], [8.079, 2.182, 22.549], [6.326, 4.849, 21.451], [6.289, 5.948, 17.628], [4.578, 8.687, 20.964], [8.013, 2.436, 16.68], [10.163, 10.217, 19.322], [4.41, 9.047, 18.732], [6.912, 1.075, 14.309], [9.851, 7.874, 18.366], [7.985, 4.915, 17.272], [8.078, 7.435, 22.547], [5.691, 8.901, 14.866], [9.822, 3.474, 22.925], [6.48, 1.104, 16.366], [10.019, 2.398, 16.488], [1.073, 7.436, 22.548], [0.032, 4.246, 16.618], [9.823, 6.283, 22.976], [9.827, 10.097, 21.449], [9.826, 1.032, 22.977], [1.074, 5.963, 21.16], [0.95, 1.545, 19.202], [7.429, 7.467, 17.964], [4.546, 4.798, 17.245], [7.958, 3.405, 18.719], [2.826, 3.477, 22.927], [1.076, 2.182, 22.554], [9.611, 4.925, 19.34], [2.302, 0.937, 14.994], [2.826, 2.121, 18.534], [0.656, 9.968, 14.559], [1.027, 0.6, 14.745], [7.537, 8.236, 13.636], [6.613, 8.584, 14.24], [3.014, 4.661, 19.347], [9.939, 6.918, 14.373], [9.523, 6.831, 15.42], [6.012, 5.142, 14.476], [5.842, 4.336, 13.69]]}, "structure_after_r2SCAN": {"cell_angstrom": [10.5, 10.5, 28.0], "elements": "O Si Si O O Si Si O O Si O O Si O O O O O Si O O O O O O O O O Si O O Si O O O Si Si O O O Si O O O Si O O Si O O Si Si Si O Si O O O O Si O O Si Si Si O Si Si O O O O Hf Hf O Hf Hf O O O Hf Hf O O O O O O O O O O Hf O O O Hf Hf Hf O O O O O O Hf O Hf O O O O O O O O O Hf Hf Hf O O O Hf O O O Hf O O Hf Hf Hf O O Hf O O Hf O O Hf O Hf O O O O C O C O C O C O", "tags": "100010111110100100110000101010101110111100001000010111000110101000100110121112112212122212122221121221112221121211222221211111121211212222111122111111111111", "positions_angstrom": [[10.182, 0.084, 9.776], [2.773, 7.508, 5.905], [5.548, 6.995, 6.709], [3.584, 1.217, 7.65], [2.618, 1.47, 9.944], [3.217, 6.475, 8.415], [10.36, 5.053, 10.425], [2.854, 2.921, 12.08], [4.488, 10.13, 9.775], [4.687, 9.894, 11.392], [8.193, 2.437, 9.217], [2.497, 7.604, 7.504], [2.447, 1.414, 11.553], [8.548, 8.969, 5.747], [0.393, 4.509, 6.483], [10.244, 9.042, 11.908], [6.854, 7.806, 7.221], [10.115, 5.268, 8.846], [3.997, 1.072, 9.183], [4.486, 8.279, 11.716], [9.142, 8.653, 8.317], [6.147, 5.694, 5.947], [2.276, 0.732, 5.517], [8.913, 0.657, 7.284], [1.371, 4.531, 10.718], [10.33, 0.14, 5.139], [0.919, 0.982, 11.867], [8.212, 4.478, 7.191], [10.13, 0.081, 11.417], [4.796, 1.503, 5.367], [9.204, 4.053, 11.001], [2.027, 4.667, 6.437], [3.084, 6.849, 9.942], [8.779, 0.547, 12.14], [5.184, 2.102, 9.606], [0.05, 9.358, 8.737], [5.331, 3.7, 9.378], [3.498, 0.283, 12.084], [6.112, 10.42, 11.961], [1.937, 7.749, 12.03], [6.69, 4.342, 6.648], [7.545, 0.778, 5.023], [4.416, 7.71, 5.752], [2.776, 3.269, 6.027], [7.254, 0.956, 12.543], [5.593, 3.934, 7.79], [2.401, 5.958, 5.469], [9.656, 5.201, 7.299], [9.346, 6.672, 6.688], [7.21, 2.423, 11.814], [8.824, 0.057, 5.752], [2.9, 4.326, 11.246], [0.556, 7.858, 11.2], [0.86, 8.302, 9.659], [1.202, 10.078, 5.845], [2.55, 5.073, 7.925], [4.798, 6.534, 8.069], [10.215, 6.476, 11.185], [3.966, 4.287, 10.009], [6.364, 1.635, 5.78], [6.628, 4.276, 10.172], [6.475, 1.238, 7.363], [7.842, 3.266, 10.583], [3.366, 1.736, 6.134], [7.773, 1.135, 8.346], [0.888, 9.844, 7.435], [3.326, 7.147, 11.498], [8.456, 7.984, 7.013], [6.737, 3.186, 5.535], [3.449, 5.624, 12.131], [7.44, -0.013, 9.434], [1.851, 8.677, 5.251], [3.438, 0.768, 16.596], [4.982, 2.147, 22.033], [5.121, 7.272, 17.193], [4.895, 3.251, 18.138], [10.219, 5.829, 17.164], [3.231, 0.999, 22.457], [0.484, 1.319, 14.406], [3.234, 7.541, 18.795], [3.229, 10.065, 20.93], [6.734, 10.063, 20.928], [2.597, 9.265, 16.644], [4.981, 3.4, 20.451], [1.633, 6.594, 16.939], [6.734, 8.69, 22.398], [10.232, 8.69, 22.409], [8.492, 8.652, 20.446], [10.085, 2.387, 18.187], [3.229, 6.252, 22.458], [1.38, 1.252, 16.85], [4.982, 0.676, 20.642], [10.229, 4.81, 20.934], [8.481, 5.928, 20.638], [6.732, 0.998, 22.456], [4.903, 2.149, 16.298], [1.562, 8.545, 18.204], [4.981, 7.398, 22.03], [3.445, 6.072, 17.476], [1.473, 8.652, 20.446], [8.484, 3.402, 20.449], [3.122, 10.124, 18.793], [6.697, 9.609, 18.889], [6.67, 4.771, 18.735], [1.48, 0.679, 20.641], [3.228, 4.811, 20.936], [4.98, 5.925, 20.643], [8.564, 9.072, 18.176], [6.547, 5.641, 14.688], [6.733, 3.44, 22.404], [8.217, 10.29, 16.707], [8.484, 0.679, 20.638], [5.201, 10.211, 16.786], [6.7, 2.203, 18.146], [1.48, 3.401, 20.454], [3.227, 8.691, 22.398], [6.731, 6.25, 22.457], [8.484, 2.146, 22.032], [6.731, 4.812, 20.933], [6.663, 5.912, 17.03], [4.982, 8.65, 20.446], [8.376, 2.467, 16.231], [10.586, 10.189, 18.803], [4.87, 8.924, 18.296], [7.01, 1.029, 14.148], [10.199, 7.757, 18.0], [8.382, 4.919, 16.76], [8.483, 7.398, 22.029], [5.854, 8.51, 14.451], [10.227, 3.438, 22.408], [6.805, 1.097, 16.173], [10.356, 2.379, 16.051], [1.478, 7.399, 22.031], [0.434, 4.196, 16.101], [10.228, 6.246, 22.459], [10.232, 10.06, 20.932], [10.231, 0.995, 22.459], [1.479, 5.926, 20.643], [1.291, 1.61, 18.775], [7.758, 7.471, 17.379], [4.909, 4.76, 16.728], [8.326, 3.419, 18.222], [3.231, 3.441, 22.409], [1.48, 2.145, 22.036], [10.011, 4.874, 18.817], [2.65, 0.817, 14.67], [3.232, 2.102, 18.286], [1.091, 9.721, 14.695], [1.422, 0.418, 14.58], [7.65, 8.01, 13.067], [6.748, 8.273, 13.746], [3.399, 4.682, 18.827], [10.376, 7.085, 14.082], [9.792, 6.979, 15.051], [5.962, 4.741, 14.157], [5.458, 3.897, 13.579]]}, "run_times": ["melt and quench of 2 cells with the learned potential PET-MAD, 64 runs (156 atoms): 2,138 to 4,787 s each on 4 vCPUs (AMD EPYC, Intel Xeon).", "r²SCAN relaxation, 121 runs (156 atoms): 128 to 679 s each on 16 vCPUs (AMD EPYC, Intel Xeon).", "HSE06 single point, 3 runs (156 atoms): 426 to 552 s each on 16 vCPUs (AMD EPYC)."]}